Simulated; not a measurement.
{"formula": "Ba3In5", "space_group": "Cmcm", "property": "relaxed structure and formation energy", "method": {"name": "r²SCAN", "program": "dft", "known_error": "On alloys and other crystals with few anions or none in our tests, it missed measured formation enthalpies by 0.05 eV per atom and volumes by 1.5% on average. Its competing phases and elements may have used any of our builds. Put on one zero, their energies agreed within 0.13 meV per atom in nine of ten, but about one magnetic run in fifty ended in another state."}, "notes": ["A learned potential took the relaxation's first steps, and DFT finished it. No distortion of lower symmetry was looked for, except any that an order of spins or orbitals brings, so the crystal may be unstable against one.", "The hull is built from a list of measured and predicted phases of these elements, in the same method. Most of those were relaxed by a learned potential and then loosely by DFT, which in a few left the potential's cell as it was.", "The states at the Fermi level are averaged over about 0.1 eV.", "A label such as Ba1 counts that element's sites, in the structure's order.", "The formation energy is relative to bcc Ba and tetragonal In."], "values": {"formation_energy_eV_per_atom": -0.633, "energy_above_hull_meV_per_atom": 3, "cohesive_energy_eV_per_atom": 2.9, "band_gap_eV": 0.0, "states_at_fermi_level_per_eV_per_atom": 0.38, "unenhanced_sommerfeld_coefficient_mJ_per_K2_per_mol_of_atoms": 0.89, "density_g_per_cm3": 5.88, "volume_Å3_per_atom": 34.81, "magnetic_order": "none", "dimensions_of_bonding": 3, "is_polar": false, "nearest_neighbours_Å": {"In–In": 3.04, "Ba–In": 3.55}, "neighbours": {"Ba1": "9 In at 3.64 to 3.82 Å and 6 Ba (2 at 4.31 and 4 at 4.48 Å)", "Ba2": "11 In at 3.55 to 3.89 Å and 4 Ba (1 at 4.31, 1 at 4.35 and 2 at 4.48 Å)", "In1": "2 In at 3.05 Å (119° apart) and 7 Ba (2 at 3.64, 1 at 3.66 and 4 at 3.71 Å)", "In2": "4 In (2 at 3.04, 1 at 3.13 and 1 at 3.15 Å) and 6 Ba at 3.55 to 3.89 Å", "In3": "4 In (2 at 3.04, 1 at 3.05 and 1 at 3.13 Å) and 6 Ba at 3.61 to 3.84 Å"}, "lowest_mixture_of_other_formulas": [{"formula": "BaIn2", "space_group": "Imma", "share_of_atoms": 0.75, "formation_energy_eV_per_atom": -0.655, "structure_is_from": "the Materials Project"}, {"formula": "BaIn", "space_group": "Cmcm", "share_of_atoms": 0.25, "formation_energy_eV_per_atom": -0.579, "structure_is_from": "the Materials Project"}], "energy_above_that_mixture_meV_per_atom": 3}, "structure": {"cell": {"a": 5.172, "b": 12.434, "c": 17.322}, "sites": [["Ba", "4c", 0, 0.1256, 0.25], ["Ba", "8f", 0, 0.409, 0.1071], ["In", "4c", 0, 0.8312, 0.25], ["In", "8f", 0, 0.1186, 0.0321], ["In", "8f", 0, 0.2929, 0.5984]], "relaxed_in": "r²SCAN", "before_relaxation": {"source": "a calculated one, made by putting other elements into a structure from the Materials Project or the Crystallography Open Database and relaxing it with the learned potential PET-OMat", "space_group": "Cmcm", "cell": {"a": 5.271, "b": 12.497, "c": 17.367}, "sites": [["Ba", "4c", 0, 0.1265, 0.25], ["Ba", "8f", 0, 0.408, 0.1074], ["In", "4c", 0, 0.8333, 0.25], ["In", "8f", 0, 0.1182, 0.0322], ["In", "8f", 0, 0.2935, 0.5977]]}}, "notes_on_the_results": {"notes": ["Another structure of this formula, one built by analogy with a form of Ba₃Al₅, in space group P6_3/mmc, lies 45 meV per atom above the crystal.", "No moments survive from a start with parallel spins."]}, "run_times": {"relaxation_and_ground_state": ["The learned potential PET-MAD, first guess at the structure, which DFT may not use (16 atoms): 16 s on 4 vCPUs (AMD EPYC).", "r²SCAN single point, 2 runs (16 atoms): 14 s (54 k-points, light settings) and 31 s (24 k-points, spin-polarised) on 4 vCPUs (AMD EPYC).", "r²SCAN single point, 2 runs (16 atoms): 14 s (160 k-points) and 14 s (54 k-points, spin-polarised, light settings) on 16 vCPUs (AMD EPYC).", "r²SCAN relaxation (16 atoms, 96 k-points, 5 steps): 17 s on 16 vCPUs (AMD EPYC).", "r²SCAN single point with band energies (16 atoms, 96 k-points, bands at 112 k-points): 29 s on 16 vCPUs (AMD EPYC).", "Together these used 24 vCPU-minutes."]}}